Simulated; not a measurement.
{"material": "amorphous Si₇₈B₂₂ oxynitride with 45% N", "nominal_atomic_percent": {"B": 8.65, "N": 27.3, "O": 33.37, "Si": 30.67}, "how_its_cells_were_made": "The learned potential PET-MAD-S 1.6 cooled 6 melts of about 100 atoms (starting temperature 4000 to 4400 K) at 110 to 120 K/ps, with its pressure corrected to DFT's, to 45% of their starting temperature, and then to 300 K in a few ps. VASP, in r²SCAN+rVV10 without spin, then relaxed each glass's atoms and volume at 0 K. Springs kept the hot anions from pairing. So fast a quench leaves more disorder than a real glass has, and the composition may really crystallise or unmix.", "caution": "Some of these results are doubtful; see the notes after them.", "cell": "Number 5 of 6. One cell's values scatter about the glass's.", "atoms_in_the_cell": {"B": 8, "N": 28, "O": 34, "Si": 32}, "structure": {"method": "A learned potential's quench, last relaxed in r²SCAN+rVV10 by our DFT code.", "cubic_cell_side_angstrom": 10.739, "positions_angstrom": {"B": [[9.77, 1.04, 3.89], [5.99, 3.34, 9.44], [3.6, 1.34, 7.93], [9.12, 9.47, 4.54], [8.03, 2.99, 10.73], [8.8, 4.32, 3.97], [4.63, 7.91, 7.01], [1.89, 2.79, 9.08]], "N": [[8.08, 8.81, 4.95], [6.28, 1.75, 2.62], [9.12, 2.2, 7.38], [5.89, 9.27, 10.49], [6.63, 2.69, 5.92], [4.79, 0.91, 0.56], [8.37, 3.0, 1.41], [5.17, 9.71, 2.52], [1.67, 9.73, 2.49], [0.68, 7.32, 2.54], [10.07, 10.35, 4.14], [8.08, 8.14, 0.24], [4.09, 6.9, 7.93], [6.36, 6.72, 9.31], [5.91, 8.03, 6.39], [7.94, 6.29, 6.56], [9.88, 4.26, 3.09], [10.25, 10.38, 8.07], [9.11, 3.59, 10.02], [9.96, 5.81, 0.67], [7.3, 0.07, 6.84], [6.7, 2.56, 10.36], [5.45, 4.19, 8.64], [7.35, 4.16, 3.72], [8.04, 8.64, 7.82], [0.58, 2.41, 8.61], [8.61, 1.78, 4.27], [0.21, 1.54, 3.24]], "O": [[8.86, 6.36, 9.08], [3.6, 8.78, 6.73], [10.51, 8.08, 9.85], [2.14, 0.15, 4.69], [0.72, 10.28, 10.55], [1.97, 3.59, 3.31], [3.66, 3.39, 0.99], [2.69, 2.7, 5.67], [3.11, 2.12, 8.93], [2.03, 5.5, 1.07], [1.88, 8.9, 8.69], [3.79, 1.37, 2.95], [6.11, 7.22, 3.91], [2.17, 1.18, 0.97], [9.04, 4.09, 5.43], [4.93, 1.29, 7.58], [4.51, 3.77, 4.24], [0.42, 3.37, 1.19], [2.0, 4.01, 9.69], [8.15, 10.71, 9.57], [3.23, 9.48, 0.41], [1.51, 6.93, 7.1], [3.56, 7.62, 2.95], [2.7, 0.61, 7.2], [10.1, 4.74, 7.64], [5.64, 7.21, 1.39], [4.01, 5.65, 10.3], [10.53, 6.16, 5.43], [7.47, 0.23, 1.09], [5.36, 0.47, 4.98], [5.75, 5.36, 5.65], [0.47, 1.36, 6.09], [2.39, 5.33, 5.16], [1.75, 7.93, 4.76]], "Si": [[2.65, 7.86, 7.73], [0.44, 9.41, 9.23], [0.65, 6.16, 1.49], [10.59, 1.25, 7.57], [9.69, 4.07, 0.94], [9.35, 7.1, 10.41], [8.35, 2.52, 5.85], [2.07, 1.23, 5.87], [6.36, 1.44, 0.91], [5.18, 0.56, 3.35], [2.96, 4.58, 0.13], [2.0, 8.11, 3.13], [9.85, 3.39, 8.52], [7.68, 2.63, 2.95], [7.52, 9.78, 10.73], [1.91, 10.31, 0.91], [6.54, 6.75, 5.44], [7.22, 9.13, 6.36], [8.48, 10.24, 8.09], [4.74, 9.95, 0.79], [2.92, 3.9, 4.59], [1.37, 6.56, 5.53], [6.01, 3.97, 4.87], [6.0, 1.13, 6.36], [7.69, 7.01, 8.16], [3.59, 1.82, 1.38], [9.42, 5.46, 6.37], [0.96, 0.02, 3.59], [4.94, 5.79, 8.96], [5.16, 7.95, 2.79], [0.47, 3.19, 2.82], [6.4, 7.64, 0.01]]}}, "density": {"method": "The volume that VASP's r²SCAN+rVV10 gave after the learned potential's quench.", "known_error": "It was 4% from the measured density (root mean square) in 45 oxide glasses and dense films.", "g_per_cm3": 2.58}, "thermal_conductivity": {"method": "Calculated by the harmonic theory of Allen and Feldman, in r²SCAN+rVV10 without spin, by our plane-wave PAW DFT code. That relaxed the cell's atoms again at its volume, to 0.003 eV/Å, and found its force constants by perturbation theory, at 500 eV and Γ. They were interpolated to 4×4×4 wavevectors, with the long-ranged forces of the Born charges. A mode's diffusivity sums its couplings to the others by the heat flux, and we gave that sum's delta function a Gaussian's standard deviation of 1.7 meV, which is four spacings of the lower half of the modes. The modes have Bose–Einstein statistics, and the structure is frozen at every temperature. Anharmonicity, the long free paths of sound waves, any electrons' heat and a film's interfaces are left out.", "known_error": "It usually reads low, and it failed its check on films. For about 55 bulk oxide glasses at room temperature, it gave a median 0.8 of the measured value, and 0.65 to 1.1 for eight in ten. About a quarter of those were measured as diffusivities, which we multiplied by our own heat capacities. For 19 oxide and nitride films the median was 0.8 too, but that range was 0.5 to 1.6, and it predicted the changes between one laboratory's films no better than assuming none. In–Zn and In–Ga–Zn oxides read 0.45 to 0.75, and no oxide of Hf or Zr could be checked. Other temperatures are nearly unchecked, and the cold values can be much lower still, as Si₃N₄'s was at 100 K.", "at_300_k_w_per_m_k": 1.02, "along_x_y_and_z_at_300_k_w_per_m_k": [1.17, 0.963, 0.929], "by_temperature_w_per_m_k": {"100 K": 0.435, "150 K": 0.653, "200 K": 0.813, "250 K": 0.932, "300 K": 1.02, "400 K": 1.15, "500 K": 1.22, "600 K": 1.27}}, "dielectric_response": {"method": "Perturbation theory in r²SCAN+rVV10 by our DFT code, on a shifted 2×2×2 mesh, with the ions' part from the harmonic modes at Γ. One soft mode can dominate that part in a cell.", "known_error": "These weren't themselves checked against measurements. In 356 oxide cells both constants were a median 2% above those of a method in VASP, whose static constant erred by about 25% against measured oxides. That one was 1.6 to 1.8 times too high for five of nine films with much La or Zr, and only 0.4 to 0.6 of the four highest measured constants, those of Nb₂O₅, SrTa₂O₆, LaLuO₃ and a bismuth borate.", "electronic_dielectric_constant": 2.98, "static_dielectric_constant": 5.82, "mean_born_charges_e": {"B": 1.97, "N": -2.13, "O": -1.8, "Si": 3.28}}, "notes_on_the_results": {"caution": ["In this cell, as last relaxed in r²SCAN+rVV10 by our DFT code, boron has only two neighbours within 2 Å at 2 of 8 sites. The learned potential's fast quench often leaves such atoms, which a real glass needn't have. In r²SCAN+rVV10, cells with them typically have a harmonic mode at 1,800 to 2,100 cm⁻¹, which cells without them lack."]}, "run_times": ["r²SCAN+rVV10 relaxation, perturbation theory with a field and Allen–Feldman sums in our DFT code (102 atoms): 375 s on 16 vCPUs (AMD EPYC)."]}